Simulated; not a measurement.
{"formula": "TiOBr", "space_group": "Pmmn", "property": "relaxed structure and ground state", "method": {"name": "MS2", "program": "VASP 6.6.1", "in_general": "The crystal is relaxed with density functional theory in VASP, a plane-wave PAW code, using MS2, a meta-GGA functional, with spin. DFT starts from a learned potential's guess (PET-MAD or PET-OMat) where that lies near the starting structure, and from the starting structure too where the guess goes far. A few collinear magnetic orders are tried wherever a moment survives, and the relaxation keeps the starting symmetry unless such an order lowers it. All this is at 0 K, for perfectly ordered crystals, without zero-point energy, spin–orbit coupling, a Hubbard U or long-range dispersion forces. VASP gives the energies, forces and stresses, and our own optimiser moves the atoms and the cell, with the stress corrected for the finite cutoff. In our tests, runs on one structure settled in states up to 0.17 eV per atom apart, and volumes were up to 8% too small."}, "caution": "Some of these results are doubtful; see the notes after them.", "values": {"volume_Å3_per_atom": 19.88, "density_g_per_cm3": 4.0, "formation_energy_eV_per_atom": -2.297, "band_gap_eV": 0.65, "least_direct_gap_eV": 0.83, "magnetic_order": "antiferromagnetic", "net_spin_moment_μB_per_formula_unit": 0.0, "largest_atomic_spin_moment_μB": 0.67}, "structure": {"origin_choice": 2, "cell": {"a": 3.514, "b": 3.777, "c": 8.986}, "sites": [["Ti", "2a", 0.25, 0.25, 0.1041], ["O", "2b", 0.25, 0.75, 0.0476], ["Br", "2b", 0.25, 0.75, 0.6894]], "relaxed_in": "MS2", "starting_structure": "a measured one from the Crystallography Open Database", "before_relaxation": {"space_group": "Pmmn", "origin_choice": 2, "cell": {"a": 3.487, "b": 3.787, "c": 8.529}, "sites": [["Ti", "2a", 0.25, 0.25, 0.1108], ["O", "2b", 0.25, 0.75, 0.055], ["Br", "2b", 0.25, 0.75, 0.672]]}}, "measured": ["Measured at an unlisted temperature: a = 3.487 Å, b = 3.787 Å and c = 8.529 Å (Zeitschrift für anorganische und allgemeine Chemie 387, 137, 1972; COD 1523160). The relaxed volume is 5.9% larger. In the measured cell, the relaxed fractional coordinates put every atom within 0.15 Å of its measured place."], "notes_on_the_results": {"notes": ["Relaxed TiOBr: space group Pmmn, 6 atoms in the primitive cell, 19.88 Å³ per atom, 4.00 g/cm³", "Neighbours: Ti has 4 O (2 at 1.96 and 2 at 2.22 Å, the nearest two 150° apart) and 2 Br at 2.56 Å [TiO₄Br₂ octahedron, uneven bonds, angles 81 to 104°]. O has 4 Ti (2 at 1.96 and 2 at 2.22 Å, the nearest two 150° apart). Br has 2 Ti at 2.56 Å (87° apart). The shortest Ti–Ti distance is 3.19 Å.", "The strongest bonds, judged by their lengths, form layers, and the shortest contact between those is Br–Br at 4.27 Å.", "DFT ends in this structure from the starting structure. From a learned potential's guess it ends in another form, which isn't clearly lower.", "Formation energy: −2.297 eV per atom, from hcp Ti (space group P6_3/mmc), O₂ molecules and solid Br₂ (space group Cmce).", "Magnetism: antiferromagnetic, with no net moment. Spins are opposed in half of the Ti–Ti pairs at 3.19 Å and in all at 3.51 Å. The spins form alternating (110) layers, 2.6 Å apart. The pairs that O bridges at over 140° are Ti–O–Ti at 3.78 Å (150°), all opposed. The moments within atomic spheres, whose radii are about 0.4 of each atom's shortest bond and so grow with it, are Ti ±0.67 μB.", "This is the lowest state found from ten collinear starts. On the structure relaxed from parallel spins, rougher runs with fewer k-points give the states these energies in meV per Ti, by the share of Ti–Ti pairs that are opposed: this order (half at 3.18 Å, all at 3.56 Å, all at 3.78 Å and half at 7.55 Å), −5.6; half at 3.18 Å, all at 3.56 Å, half at 3.78 Å and half at 7.55 Å, −4.1; half at 3.18 Å, all at 3.56 Å, none at 3.78 Å and half at 7.55 Å, −4.0; 1/4 at 3.18 Å, half at 3.56 Å, half at 3.78 Å and 3/4 at 7.55 Å, −2.6; parallel, 0. With each relaxed and with the full k-points, this state lies 6.4 meV per Ti below parallel spins. The list leaves out further states, from −0.5 up.", "Band gap (MS2): 0.65 eV, indirect. The least direct gap is 0.83 eV. That is in the zone of the magnetic cell, which is twice as large as the crystal's primitive cell and folds its bands."]}, "run_times": {"this_calculation": ["VASP, MS2 single point, 31 runs: from 36 s (6 atoms, 80 k-points, light settings) to 66 min (12 atoms, 60 k-points, spin-polarised, light settings) on 4 vCPUs, summing to 3.1 h.", "VASP, MS2 single point, 3 runs (24 atoms, spin-polarised, light settings): from 10 min (32 k-points) to 20 min (36 k-points) on 16 vCPUs (AMD EPYC), summing to 45 min.", "The learned potential PET-OMat, finite-difference Hessian to precondition DFT's relaxation, 14 runs: from 8 s to 13 s (both of those: 6 atoms) on 4 vCPUs, summing to 2.3 min.", "VASP, MS2 relaxation, 13 runs (spin-polarised): from 3.7 min (6 atoms, 192 k-points, 3 steps) to 37 min (12 atoms, 96 k-points, 6 steps) on 16 vCPUs, summing to 2.5 h.", "VASP, MS2 relaxation (6 atoms, 48 k-points, spin-polarised, 7 steps): 12 min on 4 vCPUs (AMD EPYC).", "VASP, MS2 relaxation (12 atoms, 216 k-points, spin-polarised, 3 steps): 17 min on 32 vCPUs (AMD EPYC).", "VASP, MS2 single point with band energies (12 atoms, 96 k-points, bands at 214 k-points, spin-polarised): 32 min on 16 vCPUs (Intel Xeon).", "Together these used 83 vCPU-hours."]}}